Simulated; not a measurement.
{"formula": "Na2CO3", "space_group": "C2/m", "property": "orbital make-up of the electronic states", "method": {"name": "r²SCAN, with Löwdin's projections of the states", "program": "our DFT code", "known_error": "In our tests on 61 crystals, our DFT code and VASP agreed within 0.05 eV on a centre and 1 point on a share nine times in ten, but another choice of orbitals often changes a share by 10 to 60% of itself, and typically moves a centre by 0.1 eV, or by 0.3 for an early metal's d and 0.7 for a metal's p."}, "notes": ["Our DFT code projects the states on free atoms' orbitals, made orthogonal by Löwdin's method, and our own script averages over energy, so counts and shares are approximate.", "A shell's centre is the mean energy of the middle 80% of its filled states, over all its element's atoms, and its marks are the means around their 10% and 90% points. Its count includes its share of the bonds, so a formally empty shell has one too.", "What a shell has below the lowest energy that is counted, as in the 2s bands of N, O and F, is left out, so its count can be short.", "Energies are from the valence-band top, and states are counted down to −12 eV. A shell may have gaps between its marks, so its centre is a mean and needn't be a level. Weight in a distant band can pull a mark far out, and the centre too.", "The shares of the highest filled and the lowest empty state are means over any states that are degenerate with them. Those within 0.3 eV can differ, since a flatter band nearby can outweigh that state.", "The remaining notes are on the crystal's structure and ground state.", "The gap in r²SCAN is typically 20 to 30% too narrow, by our tests."], "caution": "Some of these results are doubtful; see the notes after them.", "structure": {"cell": {"a": 8.813, "b": 5.276, "c": 5.949, "beta": 103.11}, "sites": [["Na", "2a", 0, 0, 0], ["Na", "2c", 0, 0, 0.5], ["Na", "4i", 0.3312, 0, 0.2603], ["C", "4i", 0.3361, 0, 0.7504], ["O", "4i", 0.2125, 0, 0.8312], ["O", "8j", 0.1017, 0.2892, 0.2914]], "relaxed_in": "r²SCAN", "starting_structure": "a calculated one from the Materials Project"}, "values": {"filled_shells": {"C 2p": {"electrons_per_atom": 1.4, "centre_eV": -6.08, "lower_mark_eV": -6.5, "upper_mark_eV": -5.7}, "O 2p": {"electrons_per_atom": 4.9, "centre_eV": -3.15, "lower_mark_eV": -6.9, "upper_mark_eV": -0.7}}, "shares_within_0.3_eV_of_the_valence_band_top_percent": {"O 2p": 99, "the rest": 1}, "shares_within_0.3_eV_of_the_conduction_band_bottom_percent": {"O 2p": 2, "C 2p": 2, "the rest": 96}, "shares_of_the_highest_filled_state_percent": {"O 2p": 100}, "shares_of_the_lowest_empty_state_percent": {"C 2p": 1, "O 2p": 1, "the rest": 98}}, "ground_state": {"method": "r²SCAN", "program": "our DFT code", "energy_above_hull_meV_per_atom": 0, "magnetic_order": "none"}, "notes_on_the_results": {"notes": ["The rest of the states lies in shells that aren't named, such as most elements' outer s, or in no orbital, as between the atoms. At the conduction-band bottom it is so large that the named shells are a poor description. Most metals' empty p shells aren't projected on, so their neighbours' counts and shares take in part of that weight."]}, "run_times": {"this_property": ["Our DFT code, r²SCAN single point with density of states (12 atoms, 180 k-points, 1,690-point k-mesh for the density of states): 18 s on 16 vCPUs (AMD EPYC)."]}}